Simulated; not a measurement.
{"material": "amorphous SiO₂/largely crystalline HfO₂ with an oxide layer of 50% Ce and 50% Sc", "family": "dipole layers between amorphous silica and largely crystalline hafnia", "design": {"dopant": "Sc", "codopant": "Ce", "share": 50}, "added_cations_1e14_per_cm2": {"Ce": 3.63, "Sc": 3.63}, "method": "Learned potentials made this structure. NEP89 quenched the two films, and PET-MAD relaxed them, and then, with every mass set to 25 u, melted the middle of the stack at 5000 K, held it at 3200 K for 4.5 ps, cooled it to 1400 K in 9 ps and then to 100 K, and relaxed it. r²SCAN at 500 eV (PAW, Γ point, dipole correction) then relaxed it for up to 12 steps, towards 0.12 eV/Å. Atoms tagged 0 stayed where the potentials put them, and those tagged 2 moved as one body. The undoped stacks' and crystalline oxides' values were calculated beforehand in the DFT code, with the same PAW files. A threshold shift is the vacuum step of a blank, which is the same stack with a layer of HfO₂, less this stack's.", "check_against_measurements": "This method missed its check: for six elements, differences between mean shifts were 0.32 V off, where 0.25 was allowed and predicting no change gives 0.44. That supports a large change's direction, and not its size. The other quantities are unchecked. No measured shift was compared for Ce. Measured with Sc alone, in other stacks: −0.05 V for a whole film of its oxide, with fixed charge taken out (Adachi et al., ECS Transactions 11(4), 157, 2007).", "limits": "There is no silicon channel, gate metal or fixed charge, and the layer was put at the interface by hand. The potentials have no explicit long-range electrostatics. PET-MAD's energies favour large dipoles more than r²SCAN's do, so it probably exaggerates differences between layers. The slab's free faces can set its gap. The melt's height is fixed by an assumed volume for each oxide, which the added thickness mostly repeats.", "note": "This is one small glass. Its step scatters from glass to glass by 0.6 to 1.2 V, depending on the layer, so only the mean of many is a prediction. A state's shares are as the DFT code divides it among the atoms, and another division would give other shares.", "zero_of_the_shifts": "The blank only adds HfO₂ to HfO₂, which should shift nothing, yet its vacuum step lies 0.26 ± 0.05 V from that of the stack with no layer, for an unknown cause. So the zero of these shifts is unsure by about that much, and those from the blank were mostly more negative than the measured ones.", "threshold_shift_of_all_cells_V": {"mean": -0.417, "standard_error": 0.062, "cells": 126, "mean_from_the_stack_with_no_layer": -0.152}, "r2SCAN": {"vacuum_step_hafnia_less_silica_eV": -0.405, "slab_gap_eV": 0.683, "highest_filled_state_shares": {"Si": 0.0, "O": 0.95, "Hf": 0.05, "Sc": 0.0, "Ce": 0.0}, "lowest_empty_state_shares": {"Si": 0.0, "O": 0.04, "Hf": 0.0, "Sc": 0.0, "Ce": 0.96}, "threshold_shift_V": -1.379, "largest_force_left_eV_per_angstrom": 0.612, "dopants": {"Ce": {"effective_coordination_number": 4.75, "oxygen_bond_angstrom": 2.224, "share_of_its_oxygens_on_Si": 0.44, "share_of_its_oxygens_on_Hf": 0.31}, "Sc": {"effective_coordination_number": 4.5, "oxygen_bond_angstrom": 2.056, "share_of_its_oxygens_on_Si": 0.56, "share_of_its_oxygens_on_Hf": 0.33}}, "Si_O_Si_bridges": 41, "oxygens_on_one_Si": 14, "O_O_bonds": 0}, "structure_from_the_learned_potentials": {"cell_angstrom": [10.5, 10.5, 29.0], "elements": "Si Si Si O O Si O Si O O O O O Si O Si O Si O O O Si O O Si O O O O O Si Si Si O Si Si O Si O O O O Si O Si O O O O O Si Si O O O Si Si O O O Si O O Si O O O O O O O O O O Hf O Hf Hf Hf O O Hf O O O O O O Hf Hf O Hf Hf O O Hf Hf O O Hf Hf Hf O O O Hf O Hf O Hf Hf O O O O O Hf O O Hf O O O O O O O O O O Hf O O O O O Hf O O Hf O O O Hf O Sc O Ce O O Sc O Sc O O O O Sc O Ce O O O O Ce Ce", "tags": "0111111110000101010111011111001000110011111001111100000000010000100101112111222211211221122121221212212121112212111211221111212112112221212222211111111111111111111111", "positions_angstrom": [[6.223, 4.49, 6.585], [5.702, 4.203, 9.583], [9.212, 2.097, 10.998], [4.782, 5.32, 12.552], [8.338, 8.11, 12.52], [0.801, 5.73, 10.791], [0.267, 9.074, 11.454], [8.404, 8.943, 13.902], [9.838, 6.221, 11.235], [4.187, 0.811, 5.934], [7.568, 8.087, 6.036], [6.368, 3.982, 8.113], [7.666, 4.291, 5.837], [3.978, 8.657, 11.802], [9.73, 7.758, 7.517], [5.553, 0.437, 11.68], [4.166, 2.169, 8.129], [8.4, 6.658, 11.832], [9.373, 4.705, 7.771], [9.842, 3.338, 10.169], [6.176, 0.858, 18.024], [0.195, 10.327, 12.514], [4.89, 8.663, 6.389], [4.736, 9.843, 12.573], [1.533, 6.008, 15.067], [5.186, 5.811, 9.55], [1.368, 4.798, 16.176], [6.772, 10.172, 10.882], [3.679, 10.112, 8.228], [10.27, 10.38, 7.245], [7.44, 0.096, 9.44], [9.988, 9.17, 8.259], [6.169, 7.696, 6.845], [6.127, 0.39, 8.41], [6.043, 7.16, 9.851], [4.275, 6.329, 13.724], [9.416, 6.224, 5.488], [9.2, 7.764, 5.982], [0.891, 5.091, 9.289], [3.028, 5.574, 14.496], [3.516, 7.573, 12.917], [2.795, 9.306, 10.917], [1.421, 8.652, 10.4], [8.571, 9.499, 8.936], [10.389, 3.931, 8.784], [4.989, 7.96, 10.76], [8.295, 1.412, 9.823], [6.773, 3.946, 10.745], [1.751, 7.06, 10.511], [7.395, 6.762, 10.586], [9.216, 4.729, 6.141], [3.746, 9.859, 6.608], [6.428, 7.874, 8.468], [5.076, 3.48, 5.979], [2.205, 9.547, 6.067], [0.645, 10.102, 5.911], [0.906, 2.618, 6.242], [0.977, 9.071, 8.879], [0.717, 1.18, 5.44], [8.457, 2.589, 12.32], [3.995, 2.358, 6.508], [5.842, 6.102, 6.547], [2.51, 2.918, 6.116], [4.596, 0.791, 8.891], [4.55, 0.92, 10.482], [0.59, 2.769, 7.862], [10.373, 3.712, 5.565], [8.786, 3.592, 15.002], [10.183, 8.895, 5.216], [7.942, 5.601, 12.985], [6.99, 9.43, 14.495], [1.744, 4.847, 11.727], [9.833, 4.794, 21.961], [8.117, 0.921, 16.249], [8.017, 4.976, 18.277], [2.864, 6.212, 18.146], [1.084, 0.659, 22.254], [6.332, 8.568, 23.351], [2.828, 3.321, 23.354], [6.332, 10.041, 21.962], [3.092, 3.673, 17.903], [9.87, 2.489, 19.687], [6.332, 2.069, 21.769], [1.091, 0.998, 20.147], [2.804, 0.971, 18.128], [4.58, 2.024, 23.727], [1.082, 2.029, 23.727], [7.434, 8.877, 17.4], [6.3, 2.316, 19.632], [9.832, 3.323, 23.354], [2.834, 10.044, 21.968], [10.041, 7.45, 19.683], [6.329, 3.32, 23.353], [9.449, 10.166, 13.583], [1.082, 7.277, 23.727], [9.835, 8.572, 23.356], [4.433, 10.106, 18.381], [2.833, 2.072, 21.768], [4.563, 8.75, 19.71], [4.582, 0.657, 22.253], [4.58, 5.906, 22.247], [8.182, 0.035, 18.087], [6.335, 7.318, 21.765], [4.358, 6.092, 20.201], [8.078, 2.025, 23.725], [1.106, 10.196, 18.57], [7.908, 5.973, 16.478], [2.905, 2.332, 19.647], [8.083, 7.274, 23.72], [1.082, 5.911, 22.251], [6.408, 7.53, 16.345], [1.078, 4.471, 23.78], [6.304, 3.872, 18.151], [1.16, 3.49, 19.649], [10.402, 6.605, 17.829], [4.581, 4.466, 23.775], [1.232, 4.993, 18.216], [1.048, 6.114, 20.078], [9.838, 2.074, 21.77], [2.833, 8.57, 23.354], [4.189, 0.984, 15.373], [4.603, 3.438, 19.966], [8.981, 7.894, 15.026], [8.067, 0.861, 19.987], [8.081, 4.467, 23.776], [8.374, 6.215, 19.813], [9.835, 10.044, 21.967], [1.584, 1.95, 15.396], [8.084, 3.419, 19.83], [6.331, 4.791, 21.962], [2.961, 7.602, 19.653], [9.749, 9.118, 18.446], [4.584, 7.272, 23.72], [2.831, 7.321, 21.767], [9.843, 7.323, 21.768], [4.568, 0.945, 20.072], [8.081, 5.906, 22.249], [1.194, 8.712, 19.989], [2.829, 4.794, 21.965], [8.082, 0.656, 22.254], [4.584, 9.714, 23.778], [8.081, 9.716, 23.779], [1.084, 9.72, 23.784], [4.566, 5.033, 18.589], [5.005, 9.267, 16.514], [8.935, 5.585, 14.748], [5.907, 1.594, 12.705], [9.912, 2.181, 15.899], [10.003, 1.227, 18.102], [1.551, 7.564, 15.578], [10.324, 8.152, 16.491], [10.404, 1.11, 11.553], [6.114, 0.262, 15.689], [1.539, 10.334, 13.421], [4.28, 3.663, 10.142], [5.164, 3.547, 14.791], [5.406, 6.838, 14.712], [3.522, 5.198, 10.984], [9.756, 3.909, 17.933], [6.659, 3.602, 12.874], [5.69, 6.456, 17.752], [0.256, 5.833, 14.127], [0.666, 10.016, 16.43], [2.67, 9.008, 17.964], [2.529, 10.052, 15.316], [3.386, 3.121, 15.56]]}, "structure_after_r2SCAN": {"cell_angstrom": [10.5, 10.5, 29.0], "elements": "Si Si Si O O Si O Si O O O O O Si O Si O Si O O O Si O O Si O O O O O Si Si Si O Si Si O Si O O O O Si O Si O O O O O Si Si O O O Si Si O O O Si O O Si O O O O O O O O O O Hf O Hf Hf Hf O O Hf O O O O O O Hf Hf O Hf Hf O O Hf Hf O O Hf Hf Hf O O O Hf O Hf O Hf Hf O O O O O Hf O O Hf O O O O O O O O O O Hf O O O O O Hf O O Hf O O O Hf O Sc O Ce O O Sc O Sc O O O O Sc O Ce O O O O Ce Ce", "tags": "0111111110000101010111011111001000110011111001111100000000010000100101112111222211211221122121221212212121112212111211221111212112112221212222211111111111111111111111", "positions_angstrom": [[6.223, 4.49, 6.585], [5.729, 4.169, 9.601], [9.232, 2.096, 10.867], [4.897, 5.321, 12.599], [8.378, 8.24, 12.037], [0.914, 5.714, 10.672], [0.473, 9.025, 11.437], [8.456, 9.074, 13.417], [9.96, 6.298, 10.988], [4.187, 0.811, 5.934], [7.568, 8.087, 6.036], [6.368, 3.982, 8.113], [7.666, 4.291, 5.837], [4.101, 8.664, 11.715], [9.73, 7.758, 7.517], [5.611, 0.508, 11.715], [4.166, 2.169, 8.129], [8.526, 6.697, 11.589], [9.373, 4.705, 7.771], [9.771, 3.452, 10.174], [6.318, 1.411, 17.686], [0.301, 10.432, 12.246], [4.89, 8.663, 6.389], [4.726, 9.895, 12.54], [1.581, 6.359, 14.746], [5.207, 5.787, 9.58], [1.054, 5.344, 15.902], [6.849, 10.305, 10.908], [3.679, 10.112, 8.228], [10.27, 10.38, 7.245], [7.454, 0.126, 9.409], [9.988, 9.17, 8.259], [6.169, 7.696, 6.845], [6.127, 0.39, 8.41], [6.127, 7.098, 9.82], [4.396, 6.427, 13.677], [9.416, 6.224, 5.488], [9.2, 7.764, 5.982], [0.999, 5.023, 9.202], [3.14, 5.769, 14.515], [3.57, 7.59, 12.806], [2.971, 9.253, 10.731], [1.556, 8.597, 10.32], [8.571, 9.499, 8.936], [10.389, 3.931, 8.784], [5.26, 7.971, 10.843], [8.3, 1.479, 9.675], [6.764, 3.842, 10.79], [1.914, 7.01, 10.394], [7.514, 6.548, 10.357], [9.216, 4.729, 6.141], [3.746, 9.859, 6.608], [6.428, 7.874, 8.468], [5.076, 3.48, 5.979], [2.205, 9.547, 6.067], [0.645, 10.102, 5.911], [0.906, 2.618, 6.242], [0.977, 9.071, 8.879], [0.717, 1.18, 5.44], [8.564, 2.436, 12.297], [3.995, 2.358, 6.508], [5.842, 6.102, 6.547], [2.51, 2.918, 6.116], [4.596, 0.791, 8.891], [4.624, 0.989, 10.495], [0.59, 2.769, 7.862], [10.373, 3.712, 5.565], [8.789, 3.9, 14.628], [10.183, 8.895, 5.216], [8.104, 5.744, 12.83], [7.055, 9.52, 14.067], [1.799, 4.815, 11.649], [9.94, 5.441, 21.577], [8.056, 1.261, 15.665], [8.002, 5.598, 18.041], [2.994, 6.816, 17.729], [1.191, 1.306, 21.87], [6.44, 9.214, 22.967], [2.936, 3.968, 22.969], [6.44, 10.688, 21.578], [3.138, 4.292, 17.514], [9.88, 3.123, 19.272], [6.439, 2.716, 21.384], [1.124, 1.609, 19.7], [2.848, 1.668, 17.695], [4.688, 2.671, 23.342], [1.189, 2.676, 23.342], [8.059, 9.262, 16.769], [6.373, 2.891, 19.258], [9.939, 3.97, 22.969], [2.941, 10.691, 21.583], [10.154, 8.124, 19.366], [6.436, 3.967, 22.969], [9.473, 10.336, 13.203], [1.19, 7.924, 23.343], [9.942, 9.219, 22.971], [4.528, 10.814, 17.797], [2.94, 2.718, 21.384], [4.575, 9.413, 19.091], [4.689, 1.304, 21.869], [4.687, 6.553, 21.862], [8.231, 0.592, 17.653], [6.442, 7.965, 21.38], [4.494, 6.719, 19.801], [8.185, 2.672, 23.34], [1.144, 10.835, 18.115], [8.24, 6.459, 16.179], [2.964, 2.961, 19.29], [8.19, 7.922, 23.336], [1.189, 6.558, 21.866], [6.673, 7.982, 15.996], [1.185, 5.118, 23.396], [6.356, 4.357, 17.762], [1.24, 4.1, 19.32], [10.554, 7.328, 17.546], [4.688, 5.113, 23.39], [1.25, 5.601, 17.912], [1.19, 6.768, 19.725], [9.945, 2.721, 21.386], [2.94, 9.217, 22.969], [4.124, 1.081, 15.388], [4.661, 4.074, 19.586], [9.115, 8.057, 14.489], [8.189, 1.517, 19.561], [8.188, 5.114, 23.392], [8.497, 6.892, 19.493], [9.942, 10.691, 21.582], [1.564, 2.457, 14.998], [8.09, 4.065, 19.554], [6.438, 5.438, 21.577], [3.097, 8.159, 19.271], [9.782, 9.864, 18.369], [4.691, 7.92, 23.336], [2.938, 7.968, 21.382], [9.95, 7.97, 21.383], [4.627, 1.564, 19.629], [8.188, 6.553, 21.865], [1.425, 9.357, 19.452], [2.936, 5.441, 21.58], [8.189, 1.303, 21.869], [4.692, 10.361, 23.394], [8.188, 10.363, 23.395], [1.192, 10.367, 23.399], [4.677, 5.621, 18.211], [5.485, 9.675, 16.251], [9.273, 5.841, 14.533], [6.011, 1.504, 12.916], [9.958, 2.22, 15.208], [9.948, 1.86, 17.565], [1.573, 7.954, 15.161], [10.027, 8.651, 16.194], [10.504, 1.103, 11.161], [6.164, 0.68, 14.898], [1.594, 10.649, 13.186], [4.296, 3.649, 10.136], [5.382, 3.419, 14.752], [5.526, 7.03, 14.605], [3.604, 5.176, 11.029], [9.802, 4.614, 17.781], [6.907, 3.694, 12.958], [6.124, 6.928, 17.561], [0.504, 6.172, 13.571], [0.519, 10.459, 16.014], [2.736, 9.718, 17.215], [2.496, 9.989, 15.043], [3.493, 3.224, 15.513]]}, "run_times": ["melt and quench of 2 cells with the learned potential PET-MAD, 64 runs (166 atoms): 2,159 to 4,455 s each on 4 vCPUs (AMD EPYC, Intel Xeon).", "r²SCAN relaxation, 127 runs (166 atoms): 387 to 5,953 s each on 16 vCPUs (AMD EPYC, Intel Xeon).", "HSE06 single point, 4 runs (166 atoms): 468 to 1,099 s each on 16 vCPUs (AMD EPYC, Intel Xeon)."]}